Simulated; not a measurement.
{"reaction": "BCl2(NMe2) → BHCl2 + MeN=CH2", "what": "β-Hydride elimination from NMe2 in dichloro(dimethylamino)borane, in the gas", "ligands": {"NMe2": "dimethylamido"}, "about": "Each species is calculated as one uncharged molecule in vacuum, in its lowest form found, whatever its form in a real solid, liquid or vapour. Molecules are chosen to fill series, and some have never been made.", "series": ["β-Hydride elimination from NMe2 in MCl2(NMe2), in the gas", "β-Hydride elimination from X in BCl2X, in the gas", "β-Hydride elimination from NMe2 in B(NMe2)Z2, in the gas"], "method": {"program": "The DFT code, in Gaussian basis sets, with all electrons and scalar relativity (X2C).", "structures": "Shapes, conformers and spins were searched with the learned potential OrbMol-v2. The lowest few of each spin were then relaxed in PBE0-D3(BJ), which also gave the harmonic vibrations. That used x2c-TZVPPall on C and H, and the energies' basis on other atoms.", "energies": "Single points on those structures, each with a search for lower electronic states, in x2c-TZVPPall (quadruple zeta from K on) with added diffuse functions, and with no counterpoise correction. Open shells are unrestricted, and so is a singlet where that lowers it. Each species has the spin that is lowest in ωB97M-V, which is the main method. ωB97M(2) is a double hybrid.", "CCSD(T)": "On restricted Hartree–Fock orbitals, in x2c-TZVPPall, plus MP2's change on going to x2c-QZVPPall with added diffuse functions. Hf to Hg instead have cc-pwCVTZ-PP and cc-pwCVQZ-PP, with core potentials. The valence is correlated, with any shells just under it, and the rest is frozen. It isn't extrapolated to a complete basis.", "thermal_terms": "An ideal gas at 1 bar, of rigid rotors with PBE0-D3(BJ)'s unscaled harmonic vibrations. The entropy of modes under about 100 cm⁻¹ is damped by Grimme's formula. Only one conformer counts, so entropies and free energies of floppy molecules are rough. All the methods share these terms, and the spin–orbit shift.", "charges_and_bond_orders": "Intrinsic charges and spin populations come from the DFT code's own form of intrinsic atomic orbitals, and bond orders are Wiberg–Mayer indices in similar orbitals.", "spin_orbit_coupling": "Only degenerate radicals' first-order lowering is counted, from their PBE0 orbitals, or for a free atom from the DFT code's built-in PBE atom."}, "check_against_measurements": "This kind of step is unchecked, as the check had no such case. On 16 measured enthalpies of reductive elimination (of H2, CH4, SiH4 or a halogen, mostly from groups 13 and 14), ωB97M-V is off by a mean of 11 kJ/mol (3.7%), and passes the marks that were set beforehand.", "check_of_the_search": "Of 139 random reactions that were searched again, with 2.5 times the effort and other random starts, 0 of 263 species and 2 of 32 saddles came out over 4 kJ/mol lower. The largest fall in a barrier was 41 kJ/mol (13%). The reaction enthalpies moved by a mean of 0.1 kJ/mol (0.04%). That leaves out 1 whose repeat hadn't ended.", "products_less_reactants": {"enthalpy_at_298_K_kJ_per_mol": {"ωB97M-V": 230.9, "PBE0-D3(BJ)": 241.9, "r²SCAN-D4": 233.2, "ωB97M(2)": 232.1, "CCSD(T)": 226.3}, "agreement": "The 5 values agree on its sign. They span 16 kJ/mol, or 7% of ωB97M-V's.", "its_parts_kJ_per_mol": {"ωB97M-V electronic energy": 248.1, "spin–orbit shift": 0.0, "PBE0-D3(BJ) zero-point energy": -19.3, "heating to 298 K": 2.1}, "PBE0-D3(BJ)_entropy_at_298_K_J_per_mol_K": 174, "ωB97M-V_Gibbs_energy_at_1_bar_kJ_per_mol": {"298 K": 179, "500 K": 143, "700 K": 108}, "D3(BJ)_dispersion's_part_of_PBE0's_value_kJ_per_mol": 11.3}, "barrier": {"path": "One step, in the reactant's spin, in which a hydrogen moves from the ligand's β carbon to the centre, through a four-membered ring. No other mechanism was searched, and one may be faster.", "search": "It's the lowest found in 16 tries with the learned potential OrbMol-v2, refined in PBE0-D3(BJ). It was followed downhill to both sides in PBE0-D3(BJ) too.", "check_against_measurements": "This reaction counts as unchecked, as the check had too few cases like it. A check on 9 measured activation energies (of β-hydride elimination from alkyls of B, Al and Ga, and of the decay of SiH4, Si2H6 and GeH4) missed its marks, as only 5 gave a saddle in PBE0. With ωB97M-V added for such saddles, 9 of the same cases give one, and ωB97M-V is off by a mean of 10 kJ/mol (6.3%), and most on Si2H6, whose saddle lies under its products. Its changes between like molecules are 83% off, and too few are clear for a verdict.", "from_the_separate_reactants_to_the_saddle_without_tunnelling": {"enthalpy_at_298_K_kJ_per_mol": {"ωB97M-V": 270.0, "PBE0-D3(BJ)": 267.2, "r²SCAN-D4": 262.6, "ωB97M(2)": 275.0, "CCSD(T)": 274.7}, "agreement": "The 5 values agree on its sign. They span 12 kJ/mol, or 5% of ωB97M-V's.", "its_parts_kJ_per_mol": {"ωB97M-V electronic energy": 284.0, "spin–orbit shift": 0.0, "PBE0-D3(BJ) zero-point energy": -12.7, "heating to 298 K": -1.3}, "PBE0-D3(BJ)_entropy_at_298_K_J_per_mol_K": 3, "ωB97M-V_Gibbs_energy_at_1_bar_kJ_per_mol": {"298 K": 269, "500 K": 269, "700 K": 269}, "D3(BJ)_dispersion's_part_of_PBE0's_value_kJ_per_mol": -1.2}, "saddle_in_PBE0-D3(BJ)": {"imaginary_wavenumber_cm⁻¹": 472, "breaking": [{"bond": "C–H", "length_Å": 1.841, "order": 0.13}, {"bond": "B–N", "length_Å": 1.632, "order": 0.67}], "forming": [{"bond": "B–H", "length_Å": 1.259, "order": 0.73}], "moving_hydrogen's_intrinsic_charge_e": 0.04, "centre's_intrinsic_charge_e": 0.03, "atoms_Å": "B 0.000 0.000 0.000; Cl 0.815 -0.501 -1.539; Cl -1.638 0.764 -0.118; C 0.742 0.092 1.808; N 1.023 0.944 0.852; C 2.412 1.108 0.462; H -0.109 -1.068 0.659; H -0.231 0.141 2.286; H 1.511 -0.525 2.282; H 2.455 1.432 -0.574; H 2.849 1.884 1.091; H 2.996 0.187 0.567"}}, "rates": {"method": "Transition-state theory for this one path, with no tunnelling or recrossing. It's capped where the step or its reverse would outrun the collisions of hard spheres 5 Å across. It's the forward rate alone, in the high-pressure limit, so a small molecule at a reactor's pressure can be far slower, and a surface far faster. The rates aren't checked against measurements, and an error of 10 kJ/mol changes one 8-fold at 300 °C. The methods share their entropies, whose error can be tenfold too, and isn't in the spread.", "200 °C": {"log10_of_the_rate_per_s": {"ωB97M-V": -16.7, "PBE0-D3(BJ)": -16.4, "r²SCAN-D4": -15.9, "ωB97M(2)": -17.2, "CCSD(T)": -17.2}, "spread_across_methods_in_powers_of_ten": 1.4, "in_ωB97M-V": {"set_by": "the saddle", "ΔH_kJ_per_mol": 269, "log10_of_the_prefactor_of_exp(−ΔH/RT)_per_s": 13.1}}, "300 °C": {"log10_of_the_rate_per_s": {"ωB97M-V": -11.4, "PBE0-D3(BJ)": -11.2, "r²SCAN-D4": -10.7, "ωB97M(2)": -11.9, "CCSD(T)": -11.8}, "spread_across_methods_in_powers_of_ten": 1.1, "in_ωB97M-V": {"set_by": "the saddle", "ΔH_kJ_per_mol": 269, "log10_of_the_prefactor_of_exp(−ΔH/RT)_per_s": 13.1}}, "400 °C": {"log10_of_the_rate_per_s": {"ωB97M-V": -7.7, "PBE0-D3(BJ)": -7.5, "r²SCAN-D4": -7.1, "ωB97M(2)": -8.1, "CCSD(T)": -8.1}, "spread_across_methods_in_powers_of_ten": 1.0, "in_ωB97M-V": {"set_by": "the saddle", "ΔH_kJ_per_mol": 269, "log10_of_the_prefactor_of_exp(−ΔH/RT)_per_s": 13.2}}}, "species": [{"species": "BCl2(NMe2)", "name": "dichloro(dimethylamino)borane", "formula": "C2H6BCl2N", "spin": "singlet", "starts_relaxed": {"by the learned potential": 24, "by DFT, until clearly higher": 1}, "in_PBE0-D3(BJ)": {"bonds_to_the_centre": [{"ligand": "Cl", "count": 2, "distances_Å": {"B–Cl": 1.769}, "bond_order": 1.11, "relaxed_force_constant_N_per_m": 323, "ligand's_intrinsic_charge_e": -0.12}, {"ligand": "NMe2", "count": 1, "distances_Å": {"B–N": 1.387}, "bond_order": 1.31, "relaxed_force_constant_N_per_m": 671, "ligand's_intrinsic_charge_e": 0.02}], "angles_degrees": {"Cl–B–Cl": [117], "Cl–B–N": [122]}, "centre's_charge_e": {"intrinsic": 0.22, "Bader": 2.11}, "dipole_moment_D": 3.11, "highest_filled_level_eV": -7.56, "orbital_gap_eV": 7.26, "zero_point_energy_kJ_per_mol": 237.5, "entropy_at_298_K_J_per_mol_K": 354, "strongest_harmonic_infrared_bands_[cm⁻¹,km/mol]": [[955, 250], [1162, 137], [1450, 81], [1567, 191], [3033, 110]], "atoms_Å": "B 0.000 0.000 0.000; Cl 0.663 0.367 -1.598; Cl -1.709 -0.450 0.061; C 0.285 -0.229 2.474; N 0.780 0.062 1.146; C 2.181 0.426 1.147; H -0.766 -0.499 2.442; H 0.407 0.644 3.122; H 0.849 -1.057 2.914; H 2.525 0.637 0.139; H 2.340 1.312 1.769; H 2.782 -0.389 1.562"}}, {"species": "BHCl2", "name": "dichloroborane", "formula": "HBCl2", "spin": "singlet", "starts_relaxed": {"by the learned potential": 16, "by DFT, until clearly higher": 3}, "in_PBE0-D3(BJ)": {"bonds_to_the_centre": [{"ligand": "H", "count": 1, "distances_Å": {"B–H": 1.186}, "bond_order": 0.95, "relaxed_force_constant_N_per_m": 395, "ligand's_intrinsic_charge_e": 0.03}, {"ligand": "Cl", "count": 2, "distances_Å": {"B–Cl": 1.734}, "bond_order": 1.27, "relaxed_force_constant_N_per_m": 369, "ligand's_intrinsic_charge_e": -0.05}], "angles_degrees": {"Cl–B–Cl": [121], "Cl–B–H": [120]}, "centre's_charge_e": {"intrinsic": 0.07, "Bader": 2.01}, "dipole_moment_D": 0.47, "highest_filled_level_eV": -9.27, "orbital_gap_eV": 7.47, "zero_point_energy_kJ_per_mol": 39.0, "entropy_at_298_K_J_per_mol_K": 268, "strongest_harmonic_infrared_bands_[cm⁻¹,km/mol]": [[745, 27], [783, 9], [911, 177], [1095, 256], [2697, 69]], "atoms_Å": "B 0.000 0.000 0.000; H -0.209 -0.085 -1.164; Cl 1.224 1.085 0.574; Cl -0.923 -0.961 1.110"}}, {"species": "MeN=CH2", "name": "N-methylmethanimine", "formula": "C2H5N", "smiles": "C=NC", "spin": "singlet"}], "run_times": ["search over shapes, conformers and spins, with the learned potential OrbMol-v2, 3 runs (4 to 12 atoms): 22 to 54 s each on 4 vCPUs (AMD EPYC).", "PBE0-D3(BJ) relaxations and vibrations, in the DFT code, 3 runs (4 to 12 atoms): 34 to 135 s each on 4 vCPUs (AMD EPYC).", "single points in four functionals, with PBE0's charges and bond orders, in the DFT code, 4 runs (4 to 12 atoms): 21 to 85 s each on 4 vCPUs (AMD EPYC).", "CCSD(T) in a triple-zeta basis, and MP2 in a quadruple-zeta one, in the DFT code, 2 runs (12 atoms): 54 to 57 s each on 16 vCPUs (AMD EPYC).", "CCSD(T) in a triple-zeta basis, and MP2 in a quadruple-zeta one, in the DFT code (4 atoms): 15 s on 4 vCPUs (AMD EPYC).", "CCSD(T) in a triple-zeta basis, and MP2 in a quadruple-zeta one, in the DFT code (8 atoms): 6 s on 8 vCPUs (AMD EPYC).", "search for the saddle point, with the learned potential OrbMol-v2 (12 atoms): 136 s on 4 vCPUs (AMD EPYC).", "PBE0-D3(BJ) saddle search and vibrations, in the DFT code (12 atoms): 274 s on 4 vCPUs (AMD EPYC)."]}